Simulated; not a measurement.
{"property": "migration barrier, by several methods", "host": "HfO2", "host_structure": "polar orthorhombic", "defect": "interstitial Cu", "charge": 1, "unpaired_electrons": 0, "definition": "The highest point of the lowest path that was found on which the guest can travel without end in at least one direction, counted from the defect's lowest form (a form is a relaxed local minimum), at a fixed charge and spin. As for diffusion in equilibrium, the path needn't pass through that form, though a guest that starts there has to get out of it first. The guest may take a host atom's site while that atom stays beside it (within 3.3 Å for the lowest form, unless the path has a lower one, and about 4.7 Å on the way, or 0.3 Å more in the larger cell). It leaves out the energy to form the defect, and any trapping at others. That path is r²SCAN's, for travel along [0 0 1]. A rough first look in r²SCAN tried the charges +2, +1 and 0. This one was taken as the lowest of those over part of the gap. It needn't be the stable one at a given Fermi level.", "in_every_method": "The structures are r²SCAN's, in fixed supercells on the host's r²SCAN lattice, and the other methods' values are at those. A method shares the doubts of those that it builds on. There is no zero-point, thermal or spin–orbit term, and the two functionals have no added dispersion term. The values are for supercells with no spin polarisation, and a state with opposite moments on two parts of the defect can be lower. A charged cell has a uniform background, and no correction, which would nearly cancel in a barrier.", "check_against_measurements": "The only measured barriers of interstitials in oxides were of H, Li and He in TiO₂, SnO₂ and In₂O₃. The methods agreed far better with each other than with those. The search can miss a lower form or path, which no later method would mend, and a measured barrier can include trapping or be along a harder direction.", "methods": [{"method": "r²SCAN", "program": "dft", "how": "Plane-wave PAW DFT, on the host's r²SCAN lattice, with the supercell fixed and all atoms free. Forms were relaxed from many starts and joined by climbing-image elastic bands, in r²SCAN at 420 eV, in 96 sites with one mean-value k-point. The search then went on from its low forms and hops in 288 sites with the Γ point. In all it took 72 relaxations and 23 bands in r²SCAN. r²SCAN's barrier is from single points on the deciding structures, at 520 eV with one mean-value k-point. Those runs were made earlier, and aren't among the times below.", "known_error": "It missed 5 measured barriers in oxides by 0.42 eV on average (at worst 1.16 too low).", "barrier_eV": 1.09}, {"method": "HSE06", "program": "dft", "how": "r²SCAN's value, plus the change from r²SCAN to HSE06 in self-consistent single points, in 96 sites at 520 eV with one mean-value k-point.", "known_error": "It missed 5 measured barriers in oxides by 0.44 eV on average (at worst 1.17 too low).", "barrier_eV": 1.16}, {"method": "RPA+ on r²SCAN's orbitals", "program": "dft", "how": "r²SCAN's value, plus the change from r²SCAN to exact exchange with random-phase correlation and a local short-range correction, evaluated once on r²SCAN's orbitals. That is for the whole cell of 96 sites at 500 eV, without the cores' correlation, at the one k-point (½, ½, 0).", "known_error": "It missed 5 measured barriers in oxides by 0.47 eV on average (at worst 1.16 too low). Another k-point moved its change by up to 0.24 eV in a test with a small gap, and by 0.03 or less in four others.", "barrier_eV": 1.15, "each_run_with_its_scf": ["62.9 minutes on 60 vCPUs, with 39 GiB", "75.3 minutes on 60 vCPUs, with 39 GiB"]}, {"method": "RPA+ on HSE06's orbitals", "program": "dft", "how": "HSE06's value, plus the change from HSE06 to exact exchange with random-phase correlation and a local short-range correction, evaluated once on HSE06's orbitals. That is for the whole cell of 96 sites at 500 eV, without the cores' correlation, at the one k-point (½, ½, 0).", "known_error": "It missed 5 measured barriers in oxides by 0.47 eV on average (at worst 1.16 too low). Other k-points moved its change by up to 0.05 eV in five hops in Si and Ge.", "barrier_eV": 1.18, "each_run_with_its_scf": ["89.0 minutes on 60 vCPUs, with 61 GiB", "38.7 minutes on 60 vCPUs, with 60 GiB"]}, {"method": "CCSD(T) embedded in RPA+", "program": "dft", "how": "The value in RPA+ on HSE06's orbitals, plus the change when coupled cluster with singles, doubles and perturbative triples replaces it for 50 electrons on and around 1 Cu and 4 O, in the same cell and at the same k-point. It keeps about 8 to 11 virtual natural orbitals for each occupied one, with an MP2 correction for more. The rest of the crystal stays in RPA+.", "known_error": "It missed 5 measured barriers in oxides by 0.46 eV on average (at worst 1.13 too low). A larger region or more virtual orbitals moved it by up to 0.03 eV in five simple closed-shell hops.", "barrier_eV": 1.15, "each_run_with_its_scf_and_rpa": ["140.2 minutes on 60 vCPUs, with 61 GiB", "99.2 minutes on 60 vCPUs, with 60 GiB"]}], "warnings_in_those_runs": {"correlation_precision": "With these settings, the correlated method runs partly below double precision."}, "structures": {"about": "r²SCAN's places in the smaller cell, in Å, of the atoms near the change, at the minimum and then at the saddle, where like atoms are paired by nearness. The saddle needn't lie beside the minimum, so the arrows needn't show a single hop, and an atom's periodic image may be nearer to the guest than the place that is shown. A star marks CCSD(T)'s region.", "unit_cell_ang": [[5.246, 0.0, 0.0], [0.0, 5.03, 0.0], [0.0, 0.0, 5.059]], "supercell_ang": [[10.493, 0.0, 0.0], [5.246, 10.061, 0.0], [5.246, 0.0, 10.118]], "atoms": ["Cu* 0.00 0.00 0.00 → -0.83 -0.24 1.09", "O* -0.16 -1.37 1.65 → 0.04 -1.59 1.91", "O* -0.95 1.34 1.03 → -1.15 1.54 0.86", "O* 1.31 -0.80 -1.06 → 1.18 -0.65 -0.91", "O* -2.85 -0.64 1.59 → -2.80 -0.68 1.57", "O -1.42 -1.35 -0.88 → -1.43 -1.31 -0.81", "O -0.74 1.33 -1.52 → -0.78 1.33 -1.55", "Hf 0.74 0.35 2.43 → 0.97 0.28 2.58", "Hf -2.49 0.37 -0.23 → -2.52 0.46 -0.45", "Hf 0.36 -2.52 -0.24 → 0.38 -2.40 -0.23", "O 1.72 1.75 1.08 → 1.67 1.69 1.10", "Hf -1.95 -2.33 2.29 → -1.98 -2.42 2.35", "Hf 0.33 2.74 -0.21 → 0.31 2.69 -0.22", "O -0.70 1.35 3.58 → -0.64 1.33 3.50", "O 1.88 1.68 -1.48 → 1.86 1.73 -1.47", "Hf 0.69 0.37 -2.83 → 0.68 0.37 -2.74", "O 2.44 -0.64 1.61 → 2.52 -0.67 1.63", "Hf 2.98 0.35 -0.21 → 2.93 0.36 -0.22"]}, "run_times": ["r²SCAN single point, in the DFT code, 2 runs (97 atoms): 15 s each on 16 vCPUs (AMD EPYC).", "HSE06 single point, in the DFT code, 2 runs (97 atoms): 78 to 79 s each on 16 vCPUs (AMD EPYC).", "RPA+ single point on r²SCAN's orbitals, in the DFT code, 2 runs (97 atoms): 3,777 to 4,519 s each on 60 vCPUs (Intel Xeon).", "RPA+ single point on HSE06's orbitals, in the DFT code, 2 runs (97 atoms): 2,324 to 5,342 s each on 60 vCPUs (AMD EPYC, Intel Xeon).", "CCSD(T) within RPA+ single point on HSE06's orbitals, in the DFT code, 2 runs (97 atoms): 5,952 to 8,412 s each on 60 vCPUs (AMD EPYC, Intel Xeon)."]}